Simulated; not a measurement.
{"material": "amorphous SiO₂/largely crystalline HfO₂ with an oxide layer of 75% Al and 25% Ca", "family": "dipole layers between amorphous silica and largely crystalline hafnia", "design": {"dopant": "Ca", "codopant": "Al", "share": 75}, "added_cations_1e14_per_cm2": {"Al": 5.44, "Ca": 1.81}, "method": "Learned potentials made this structure. NEP89 quenched the two films, and PET-MAD relaxed them, and then, with every mass set to 25 u, melted the middle of the stack at 5000 K, held it at 3200 K for 4.5 ps, cooled it to 1400 K in 9 ps and then to 100 K, and relaxed it. r²SCAN at 500 eV (PAW, Γ point, dipole correction) then relaxed it for up to 12 steps, towards 0.12 eV/Å. Atoms tagged 0 stayed where the potentials put them, and those tagged 2 moved as one body. The undoped stacks' and crystalline oxides' values were calculated beforehand in the DFT code, with the same PAW files. A threshold shift is the vacuum step of a blank, which is the same stack with a layer of HfO₂, less this stack's.", "check_against_measurements": "This method missed its check: for six elements, differences between mean shifts were 0.32 V off, where 0.25 was allowed and predicting no change gives 0.44. That supports a large change's direction, and not its size. The other quantities are unchecked. Measured with Al alone, in other stacks: +40 mV for each 10¹⁴/cm² (Suarez-Segovia et al., IEEE Electron Device Letters), and +0.12 V for 0.56 nm of its oxide (Zheng et al., IEEE Transactions on Electron Devices, 2022). No measured shift was compared for Ca.", "limits": "There is no silicon channel, gate metal or fixed charge, and the layer was put at the interface by hand. The potentials have no explicit long-range electrostatics. PET-MAD's energies favour large dipoles more than r²SCAN's do, so it probably exaggerates differences between layers. The slab's free faces can set its gap. The melt's height is fixed by an assumed volume for each oxide, which the added thickness mostly repeats.", "note": "This is one small glass. Its step scatters from glass to glass by 0.6 to 1.2 V, depending on the layer, so only the mean of many is a prediction. A state's shares are as the DFT code divides it among the atoms, and another division would give other shares.", "zero_of_the_shifts": "The blank only adds HfO₂ to HfO₂, which should shift nothing, yet its vacuum step lies 0.26 ± 0.05 V from that of the stack with no layer, for an unknown cause. So the zero of these shifts is unsure by about that much, and those from the blank were mostly more negative than the measured ones. This layer's mean shift is negative from the blank and positive from the stack with no layer, so the calculation doesn't show which way it moves a threshold.", "threshold_shift_of_all_cells_V": {"mean": -0.211, "standard_error": 0.076, "cells": 126, "mean_from_the_stack_with_no_layer": 0.06}, "r2SCAN": {"vacuum_step_hafnia_less_silica_eV": -3.121, "slab_gap_eV": 3.014, "highest_filled_state_shares": {"O": 0.96, "Si": 0.03, "Hf": 0.0, "Al": 0.01, "Ca": 0.0}, "lowest_empty_state_shares": {"O": 0.4, "Si": 0.0, "Hf": 0.6, "Al": 0.01, "Ca": 0.0}, "threshold_shift_V": 1.95, "largest_force_left_eV_per_angstrom": 0.115, "dopants": {"Al": {"effective_coordination_number": 4.05, "oxygen_bond_angstrom": 1.782, "share_of_its_oxygens_on_Si": 0.42, "share_of_its_oxygens_on_Hf": 0.5}, "Ca": {"effective_coordination_number": 5.41, "oxygen_bond_angstrom": 2.394, "share_of_its_oxygens_on_Si": 0.55, "share_of_its_oxygens_on_Hf": 0.45}}, "Si_O_Si_bridges": 42, "oxygens_on_one_Si": 12, "O_O_bonds": 0}, "structure_from_the_learned_potentials": {"cell_angstrom": [10.5, 10.5, 28.0], "elements": "O O O O O Si Si O O O O O O O Si O O Si O O O Si Si Si Si O O Si O O O Si O Si O O O O O O O Si O O O Si O Si O O Si Si O O Si O Si O O Si Si O O O Si O Si O O Si O Si Hf Hf Hf Hf Hf O O O O Hf O O Hf O Hf Hf Hf O O O O Hf O Hf O O O O O O O O O O O O O O O Hf Hf O Hf O Hf O O O Hf O Hf O O O O Hf O Hf O Hf Hf Hf O O O O O O O O O Hf Al Al O O O Al Al O Al Ca O Al O O O O O Ca O", "tags": "1110111100111110000111101000101100000110110110000100000100101100011000012121212121222121221112221112222122112112122122121111221111112122122122111111111111111111111", "positions_angstrom": [[0.323, 9.192, 12.089], [2.41, 7.975, 10.257], [2.126, 4.747, 9.82], [6.349, 4.383, 5.492], [6.99, 8.971, 9.031], [4.16, 9.372, 13.035], [1.625, 4.896, 11.363], [5.48, 8.669, 13.59], [3.03, 7.819, 5.845], [0.044, 4.913, 8.223], [10.381, 0.165, 9.794], [8.069, 2.766, 11.952], [8.237, 9.229, 15.221], [7.396, 4.998, 10.893], [3.496, 0.825, 10.873], [4.617, 9.996, 6.013], [5.6, 1.878, 5.499], [1.66, 4.864, 8.279], [2.139, 3.711, 7.247], [3.022, 4.599, 12.244], [7.34, 7.565, 11.186], [6.932, 3.455, 11.12], [2.482, 9.069, 9.125], [7.954, 4.515, 5.757], [6.512, 6.294, 10.612], [3.749, 8.804, 8.194], [10.024, 2.492, 7.178], [2.183, 3.877, 5.626], [6.539, 2.864, 9.66], [4.959, 3.397, 7.572], [8.382, 9.953, 11.298], [2.656, 1.368, 13.776], [3.728, 3.622, 5.196], [8.817, 10.15, 5.893], [9.662, 0.844, 5.161], [1.021, 2.878, 5.031], [1.15, 9.013, 8.191], [1.257, 6.362, 11.994], [6.303, 6.478, 9.019], [2.187, 6.271, 7.684], [0.466, 3.909, 11.766], [4.634, 4.797, 12.318], [5.723, 0.973, 7.971], [9.417, 8.349, 9.53], [2.871, 8.362, 13.006], [6.803, 7.678, 8.044], [1.872, 5.429, 5.218], [10.202, 9.527, 8.675], [5.679, 7.827, 6.875], [2.704, 1.514, 12.15], [5.149, 3.364, 5.944], [10.038, 2.383, 5.55], [9.385, 9.998, 7.394], [8.171, 4.303, 7.372], [5.798, 0.552, 6.389], [4.202, 1.941, 9.923], [9.48, 3.697, 8.12], [8.848, 3.365, 5.011], [10.222, 1.308, 12.046], [4.233, 8.568, 6.68], [8.016, 8.745, 10.297], [9.342, 3.101, 9.591], [7.244, 10.468, 6.01], [8.555, 5.945, 5.24], [9.135, 7.288, 5.96], [2.558, 0.034, 9.838], [5.32, 2.317, 8.778], [8.223, 7.359, 7.318], [0.26, 7.228, 6.137], [1.817, 6.752, 6.173], [8.934, 8.699, 5.158], [9.987, 10.407, 11.378], [0.982, 1.335, 22.553], [10.418, 4.833, 18.902], [3.577, 3.085, 21.468], [0.128, 8.46, 18.839], [8.825, 6.585, 21.445], [3.886, 3.059, 19.37], [2.46, 4.834, 21.173], [6.544, 7.156, 15.799], [7.705, 4.836, 21.16], [2.586, 3.128, 17.765], [4.948, 3.089, 22.942], [7.39, 10.079, 22.978], [6.242, 1.334, 22.564], [1.161, 10.144, 19.089], [3.578, 6.587, 21.466], [0.048, 1.212, 18.79], [8.823, 10.085, 21.444], [2.134, 3.083, 22.989], [1.073, 6.533, 19.103], [3.857, 6.954, 19.022], [6.041, 10.237, 15.859], [6.242, 4.835, 22.562], [10.192, 3.085, 22.92], [0.986, 4.832, 22.555], [3.776, 0.123, 14.112], [5.095, 6.058, 11.4], [3.628, 6.812, 15.867], [4.987, 1.341, 20.983], [4.987, 8.335, 20.981], [7.391, 6.585, 22.976], [2.133, 6.585, 22.982], [4.567, 9.983, 19.23], [7.706, 8.334, 21.157], [10.234, 1.338, 20.963], [1.174, 3.15, 19.2], [6.459, 2.852, 15.785], [10.235, 8.339, 20.965], [7.018, 1.194, 17.879], [1.346, 1.742, 17.118], [6.244, 8.332, 22.56], [7.71, 6.824, 17.819], [7.39, 3.086, 22.978], [0.986, 8.336, 22.553], [5.52, 3.499, 12.004], [3.575, 10.088, 21.465], [4.946, 10.088, 22.937], [6.28, 6.587, 19.263], [2.132, 10.086, 22.986], [5.22, 5.664, 15.735], [9.573, 0.798, 16.829], [7.7, 3.201, 17.394], [6.702, 8.67, 18.11], [10.193, 6.586, 22.919], [4.946, 6.587, 22.941], [9.106, 3.058, 19.021], [7.954, 10.004, 17.131], [1.373, 8.2, 17.152], [2.462, 6.637, 17.546], [0.417, 6.204, 15.01], [5.263, 4.869, 18.932], [8.823, 3.086, 21.445], [5.276, 1.342, 18.907], [2.459, 1.337, 21.17], [10.234, 4.833, 20.967], [1.222, 1.077, 14.451], [2.461, 8.339, 21.172], [4.985, 4.84, 20.982], [4.154, 1.697, 17.249], [10.19, 10.091, 22.919], [7.706, 1.334, 21.167], [6.402, 3.249, 18.977], [5.079, 1.478, 15.51], [0.221, 1.693, 15.74], [6.558, 8.772, 14.93], [9.902, 3.218, 15.609], [1.33, 4.776, 17.153], [4.806, 5.227, 13.893], [10.392, 4.85, 15.914], [9.704, 2.796, 11.292], [4.418, 10.18, 11.631], [1.597, 8.064, 11.74], [10.347, 8.353, 15.27], [9.014, 6.496, 19.36], [5.284, 8.257, 19.186], [6.608, 5.052, 17.263], [3.502, 2.489, 14.623], [9.087, 10.132, 19.198], [9.202, 8.227, 17.356], [9.139, 5.12, 17.207], [2.441, 6.216, 13.959], [3.995, 4.725, 17.316]]}, "structure_after_r2SCAN": {"cell_angstrom": [10.5, 10.5, 28.0], "elements": "O O O O O Si Si O O O O O O O Si O O Si O O O Si Si Si Si O O Si O O O Si O Si O O O O O O O Si O O O Si O Si O O Si Si O O Si O Si O O Si Si O O O Si O Si O O Si O Si Hf Hf Hf Hf Hf O O O O Hf O O Hf O Hf Hf Hf O O O O Hf O Hf O O O O O O O O O O O O O O O Hf Hf O Hf O Hf O O O Hf O Hf O O O O Hf O Hf O Hf Hf Hf O O O O O O O O O Hf Al Al O O O Al Al O Al Ca O Al O O O O O Ca O", "tags": "1110111100111110000111101000101100000110110110000100000100101100011000012121212121222121221112221112222122112112122122121111221111112122122122111111111111111111111", "positions_angstrom": [[0.317, 9.263, 12.196], [2.423, 8.119, 10.279], [2.136, 4.769, 9.82], [6.349, 4.383, 5.492], [6.983, 8.962, 9.049], [4.224, 9.591, 12.913], [1.634, 4.945, 11.356], [5.59, 8.941, 13.421], [3.03, 7.819, 5.845], [0.044, 4.913, 8.223], [10.381, 0.149, 9.819], [8.074, 2.777, 11.988], [8.464, 9.771, 14.915], [7.399, 4.98, 10.903], [3.462, 0.951, 10.738], [4.617, 9.996, 6.013], [5.6, 1.878, 5.499], [1.66, 4.864, 8.279], [2.139, 3.711, 7.247], [3.04, 4.633, 12.233], [7.354, 7.534, 11.18], [6.946, 3.435, 11.114], [2.487, 9.146, 9.089], [7.954, 4.515, 5.757], [6.532, 6.274, 10.572], [3.749, 8.804, 8.194], [10.024, 2.492, 7.178], [2.183, 3.877, 5.626], [6.565, 2.822, 9.67], [4.959, 3.397, 7.572], [8.378, 9.928, 11.328], [2.684, 1.539, 13.621], [3.728, 3.622, 5.196], [8.817, 10.15, 5.893], [9.662, 0.844, 5.161], [1.021, 2.878, 5.031], [1.15, 9.013, 8.191], [1.33, 6.438, 11.972], [6.335, 6.452, 8.99], [2.187, 6.271, 7.684], [0.451, 3.98, 11.744], [4.65, 4.8, 12.248], [5.723, 0.973, 7.971], [9.428, 8.349, 9.553], [2.926, 8.584, 12.933], [6.803, 7.678, 8.044], [1.872, 5.429, 5.218], [10.202, 9.527, 8.675], [5.679, 7.827, 6.875], [2.641, 1.616, 12.0], [5.149, 3.364, 5.944], [10.038, 2.383, 5.55], [9.385, 9.998, 7.394], [8.171, 4.303, 7.372], [5.798, 0.552, 6.389], [4.162, 2.093, 9.849], [9.48, 3.697, 8.12], [8.848, 3.365, 5.011], [10.196, 1.342, 12.054], [4.233, 8.568, 6.68], [8.016, 8.729, 10.301], [9.329, 3.104, 9.597], [7.244, 10.468, 6.01], [8.555, 5.945, 5.24], [9.135, 7.288, 5.96], [2.554, 0.156, 9.691], [5.341, 2.337, 8.751], [8.223, 7.359, 7.318], [0.26, 7.228, 6.137], [1.817, 6.752, 6.173], [8.934, 8.699, 5.158], [9.958, 10.441, 11.389], [1.205, 1.885, 22.216], [10.659, 5.416, 18.555], [3.8, 3.635, 21.131], [0.391, 9.08, 18.49], [9.048, 7.135, 21.108], [4.054, 3.59, 19.039], [2.683, 5.384, 20.835], [6.873, 7.605, 15.502], [7.928, 5.386, 20.823], [2.79, 3.646, 17.408], [5.17, 3.639, 22.604], [7.612, 10.629, 22.641], [6.464, 1.883, 22.227], [1.357, 10.79, 18.805], [3.8, 7.137, 21.128], [0.23, 1.855, 18.479], [9.046, 10.635, 21.107], [2.357, 3.633, 22.652], [1.272, 7.128, 18.734], [4.057, 7.472, 18.684], [6.246, 10.736, 15.505], [6.465, 5.385, 22.224], [10.415, 3.635, 22.583], [1.209, 5.382, 22.218], [3.84, 0.35, 13.968], [5.078, 6.028, 11.278], [3.982, 7.282, 15.607], [5.21, 1.891, 20.645], [5.21, 8.885, 20.644], [7.614, 7.135, 22.638], [2.355, 7.135, 22.644], [4.724, 10.483, 18.917], [7.929, 8.884, 20.82], [10.457, 1.888, 20.626], [1.379, 3.708, 18.874], [6.583, 3.306, 15.555], [10.458, 8.889, 20.628], [7.124, 1.616, 17.65], [1.458, 2.289, 16.808], [6.466, 8.882, 22.222], [7.96, 7.35, 17.458], [7.613, 3.636, 22.64], [1.209, 8.886, 22.215], [5.529, 3.478, 12.012], [3.798, 10.638, 21.127], [5.169, 10.638, 22.599], [6.485, 7.136, 18.879], [2.354, 10.636, 22.648], [5.53, 6.084, 15.471], [9.479, 1.818, 16.518], [7.866, 3.525, 17.162], [6.916, 9.214, 17.758], [10.416, 7.136, 22.582], [5.169, 7.137, 22.604], [9.286, 3.63, 18.795], [8.166, 10.536, 16.814], [1.689, 8.911, 16.888], [2.654, 7.273, 17.162], [0.861, 6.955, 14.928], [5.51, 5.372, 18.592], [9.046, 3.636, 21.108], [5.382, 1.844, 18.58], [2.682, 1.887, 20.833], [10.457, 5.383, 20.63], [1.272, 1.188, 14.349], [2.684, 8.889, 20.834], [5.208, 5.39, 20.645], [4.295, 2.159, 16.913], [10.413, 10.641, 22.581], [7.928, 1.884, 20.829], [6.57, 3.695, 18.704], [5.22, 1.924, 15.17], [0.381, 2.312, 15.389], [6.789, 9.232, 14.639], [10.624, 3.926, 14.911], [1.649, 5.341, 16.863], [4.915, 5.371, 13.774], [10.749, 5.485, 15.581], [9.702, 2.845, 11.29], [4.433, 10.349, 11.483], [1.602, 8.152, 11.736], [10.721, 9.13, 14.726], [9.214, 6.995, 19.023], [5.484, 8.769, 18.831], [6.924, 5.51, 17.009], [3.506, 2.742, 14.372], [9.305, 10.728, 18.806], [9.457, 8.809, 17.039], [9.472, 5.611, 16.833], [2.73, 6.456, 13.806], [4.311, 5.135, 16.961]]}, "run_times": ["melt and quench of 2 cells with the learned potential PET-MAD, 64 runs (163 atoms): 1,989 to 5,285 s each on 4 vCPUs (AMD EPYC, Intel Xeon).", "r²SCAN relaxation, 127 runs (163 atoms): 100 to 832 s each on 16 vCPUs (AMD EPYC, Intel Xeon).", "HSE06 single point, 4 runs (163 atoms): 403 to 799 s each on 16 vCPUs (AMD EPYC, Intel Xeon)."]}